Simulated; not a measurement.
{"formula": "K5U2Cl12", "space_group": "C2/m", "property": "orbital make-up of the electronic states", "method": {"name": "r²SCAN+U (U = 1 eV on uranium), with Löwdin's projections of the states", "program": "dft", "known_error": "We haven't tested it with a U on an f shell, and without a U another choice of orbitals often changes a share by 10 to 60% of itself, and typically moves a centre by 0.1 eV, or by 0.3 for an early metal's d and 0.7 for a metal's p."}, "notes": ["The DFT code projects the states on free atoms' orbitals, made orthogonal by Löwdin's method, and our own script averages over energy, so counts and shares are approximate.", "A shell's centre is the mean energy of the middle 80% of its filled states, over all its element's atoms, and its marks are the means around their 10% and 90% points. Its count includes its share of the bonds, so a formally empty shell has one too.", "Energies are from the Fermi level, and states are counted down to −12 eV, or −17 for K 3p, U 6d and Cl 3p. A shell may have gaps between its marks, so its centre is a mean and needn't be a level. Weight in a distant band can pull a mark far out, and the centre too.", "The U lowers the filled states of the shell that it acts on and raises the empty ones, so these figures depend on its size.", "In reality the 5f states of U are much changed by spin–orbit coupling and by correlation, which are left out, so their figures are only a rough guide.", "Densities of states are of both spins, and are converged to about 5%, except beside narrow peaks and in dips. Those at the Fermi level are averaged over about 0.1 eV, so beside a steep edge they take in its tail.", "The empty d shell of K isn't projected on, though those of Ca, Sr and Ba are. So the other atoms' figures take in part of that weight, and can read up to about a fifth higher than they would beside one of those three.", "The rest of the states lies in shells that aren't named, such as most elements' outer s, or in no orbital, as between the atoms. Most metals' empty p shells aren't projected on, so their neighbours' counts and shares take in part of that weight.", "The d shell of U is wide enough to take in part of the neighbours' states, so its weight in the filled states and at the Fermi level can be too high.", "The remaining notes are on the crystal's structure and ground state.", "The ground state's moments on uranium are the spins alone, without the orbital moments that spin–orbit coupling brings. The real moments on uranium, and their order, may be quite different, or they may vanish.", "r²SCAN+U can choose the wrong magnetic order, or give one to a crystal that really has none."], "caution": "The crystal's structure or ground state is in some doubt; see the notes after the results.", "values": {"filled_shells": {"K 3p": {"electrons_per_atom": 6.0, "centre_eV": -13.97, "lower_mark_eV": -14.2, "upper_mark_eV": -13.8}, "U 6d": {"electrons_per_atom": 1.9, "centre_eV": null, "lower_mark_eV": null, "upper_mark_eV": -3.3}, "U 5f": {"electrons_per_atom": 2.9, "centre_eV": -1.1, "lower_mark_eV": -3.4, "upper_mark_eV": -0.1}, "Cl 3p": {"electrons_per_atom": 5.5, "centre_eV": -3.52, "lower_mark_eV": -4.8, "upper_mark_eV": -2.6}}, "states_at_the_fermi_level_per_eV_per_atom": 0.58, "mean_states_per_eV_per_atom_in_ranges_from_the_fermi_level": {"−1.5 to 0 eV": 0.18, "−0.3 to 0 eV": 0.18, "0 to 0.3 eV": 0.18, "0 to 1.5 eV": 0.052}, "shares_at_the_fermi_level_percent": {"U 5f": 90, "Cl 3p": 9, "U 6d": 1, "the rest": 1}, "states_at_the_fermi_level_per_eV_per_atom_of_its_element": {"U 6d": 0.029, "U 5f": 4.97, "Cl 3p": 0.079}}, "structure": {"cell": {"a": 16.231, "b": 9.832, "c": 7.649, "beta": 116.82}, "sites": [["K", "2a", 0, 0, 0], ["K", "4i", 0.2366, 0, 0.298], ["K", "4i", 0.2883, 0, 0.8433], ["U", "4h", 0, 0.2522, 0.5], ["Cl", "4i", 0.0864, 0, 0.4515], ["Cl", "4i", 0.4204, 0, 0.2812], ["Cl", "8j", 0.127, 0.1831, 0.8801], ["Cl", "8j", 0.1277, 0.3107, 0.3701]], "relaxed_in": "r²SCAN+U (U = 1 eV on uranium)", "starting_structure": "a calculated one from the Alexandria database"}, "ground_state": {"method": "r²SCAN+U", "program": "dft", "energy_above_hull_meV_per_atom": 45, "magnetic_order": "ferromagnetic", "kind_of_order_is_decided_in_this_method": false}, "notes_on_the_results": {"notes": ["Part of U 6d lies far down, among the s bands, which pull its lower mark down to −15.8 eV, and can pull its centre too, which comes out at −6.40 eV, so neither is given as a value.", "Within 1.5 eV of the Fermi level the density of states, per eV and atom and averaged over about 0.1 eV, is highest (0.80) at the upper end of that range. Unaveraged, it is under 0.002, as in a gap or a very light band, from about +0.03 to +1.43 eV.", "The remaining notes are on the crystal's structure and ground state.", "The magnetic order is undecided, since the lowest states are too close to rank with confidence.", "The electrons with a U may settle in several states, and this is the lowest that a search found in this cell.", "The crystal comes out as a metal with its U, which suits insulators: a U favours moments, and an order of charges or orbitals that would open a gap can be missed."]}, "run_times": {"this_property": ["r²SCAN+U single point with density of states (19 atoms, 5×5×5 k-mesh, 640-point k-mesh for the density of states, spin-polarised): 7.5 min on 16 vCPUs (Intel Xeon)."]}}